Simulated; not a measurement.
{"formula": "La4ScIn3", "space_group": "I4/mmm", "property": "orbital make-up of the electronic states", "method": {"name": "r²SCAN, with Löwdin's projections of the states", "program": "our DFT code", "known_error": "In our tests on 61 crystals, our DFT code and VASP agreed within 0.05 eV on a centre and 1 point on a share nine times in ten, but another choice of orbitals often changes a share by 10 to 60% of itself, and typically moves a centre by 0.1 eV, or by 0.3 for an early metal's d and 0.7 for a metal's p."}, "notes": ["Our DFT code projects the states on free atoms' orbitals, made orthogonal by Löwdin's method, and our own script averages over energy, so counts and shares are approximate.", "A shell's centre is the mean energy of the middle 80% of its filled states, over all its element's atoms, and its marks are the means around their 10% and 90% points. Its count includes its share of the bonds, so a formally empty shell has one too.", "Energies are from the Fermi level, and states are counted down to −12 eV, or −17 for La 5d, Sc 3d, In 5s and In 5p. A shell may have gaps between its marks, so its centre is a mean and needn't be a level. Weight in a distant band can pull a mark far out, and the centre too.", "Densities of states are of both spins, and are converged to about 5%, except beside narrow peaks and in dips. Those at the Fermi level are averaged over about 0.1 eV, so beside a steep edge they take in its tail.", "The rest of the states lies in shells that aren't named, such as most elements' outer s, or in no orbital, as between the atoms. Most metals' empty p shells aren't projected on, so their neighbours' counts and shares take in part of that weight.", "The d shells of La and Sc are wide enough to take in part of the neighbours' states, so their weight in the filled states and at the Fermi level can be too high.", "The f shell of La is empty in the free atom, so its count is mixed in from other states, and its weight in the filled states and at the Fermi level depends much on the projection.", "These states are calculated without spin–orbit coupling, which would split In 5p.", "The remaining notes are on the crystal's structure and ground state.", "r²SCAN can give a metal moments that are too large, or that the real one lacks, and can choose the wrong order."], "values": {"filled_shells": {"La 5d": {"electrons_per_atom": 2.3, "centre_eV": -1.4, "lower_mark_eV": -4.5, "upper_mark_eV": -0.2}, "La 4f": {"electrons_per_atom": 0.1, "centre_eV": -0.8, "lower_mark_eV": -2.6, "upper_mark_eV": -0.1}, "Sc 3d": {"electrons_per_atom": 1.6, "centre_eV": -0.65, "lower_mark_eV": -2.2, "upper_mark_eV": -0.1}, "In 5s": {"electrons_per_atom": 1.2, "centre_eV": -5.29, "lower_mark_eV": -6.3, "upper_mark_eV": -3.5}, "In 5p": {"electrons_per_atom": 2.1, "centre_eV": -1.44, "lower_mark_eV": -3.5, "upper_mark_eV": -0.4}}, "states_at_the_fermi_level_per_eV_per_atom": 0.91, "mean_states_per_eV_per_atom_in_ranges_from_the_fermi_level": {"−1.5 to 0 eV": 1.02, "−0.3 to 0 eV": 1.02, "0 to 0.3 eV": 0.95, "0 to 1.5 eV": 1.12}, "shares_at_the_fermi_level_percent": {"La 5d": 51, "Sc 3d": 20, "In 5p": 15, "La 4f": 6, "In 5s": 2, "the rest": 6}, "states_at_the_fermi_level_per_eV_per_atom_of_its_element": {"La 5d": 0.94, "La 4f": 0.11, "Sc 3d": 1.45, "In 5s": 0.041, "In 5p": 0.37}}, "structure": {"cell": {"a": 5.028, "c": 19.251}, "sites": [["La", "8g", 0, 0.5, 0.1279], ["Sc", "2a", 0, 0, 0], ["In", "2b", 0, 0, 0.5], ["In", "4e", 0, 0, 0.2506]], "relaxed_in": "r²SCAN", "starting_structure": "a calculated one from the Alexandria database"}, "ground_state": {"method": "r²SCAN", "program": "our DFT code", "energy_above_hull_meV_per_atom": 95, "magnetic_order": "antiferromagnetic"}, "notes_on_the_results": {"notes": ["Within 1.5 eV of the Fermi level the density of states, per eV and atom and averaged over about 0.1 eV, is highest (1.81) at the upper end of that range. Within 1.5 eV of the Fermi level it is lowest (0.79) at +0.50 eV."]}, "run_times": {"this_property": ["Our DFT code, r²SCAN single point with density of states, 2 runs (16 atoms, 147 k-points, 676-point k-mesh for the density of states, spin-polarised): 44 to 56 s each on 16 vCPUs (AMD EPYC)."]}}